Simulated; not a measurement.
{"material": "amorphous SiO₂/largely crystalline HfO₂ with an oxide layer of 50% La and 50% Sr", "family": "dipole layers between amorphous silica and largely crystalline hafnia", "design": {"dopant": "La", "codopant": "Sr", "share": 50}, "added_cations_1e14_per_cm2": {"La": 3.63, "Sr": 3.63}, "method": "Learned potentials made this structure. NEP89 quenched the two films, and PET-MAD relaxed them, and then, with every mass set to 25 u, melted the middle of the stack at 5000 K, held it at 3200 K for 4.5 ps, cooled it to 1400 K in 9 ps and then to 100 K, and relaxed it. r²SCAN at 500 eV (PAW, Γ point, dipole correction) then relaxed it for up to 12 steps, towards 0.12 eV/Å. Atoms tagged 0 stayed where the potentials put them, and those tagged 2 moved as one body. The undoped stacks' and crystalline oxides' values were calculated beforehand in the DFT code, with the same PAW files. A threshold shift is the vacuum step of a blank, which is the same stack with a layer of HfO₂, less this stack's.", "check_against_measurements": "This method missed its check: for six elements, differences between mean shifts were 0.32 V off, where 0.25 was allowed and predicting no change gives 0.44. That supports a large change's direction, and not its size. The other quantities are unchecked. Measured with Sr alone, in other stacks: the most negative of five caps of unknown dose (Kirsch et al., Applied Physics Letters, 2008), whose shifts were 0.25 to 0.6 V in size (Sivasubramani et al., VLSI Symposium 2007).", "limits": "There is no silicon channel, gate metal or fixed charge, and the layer was put at the interface by hand. The potentials have no explicit long-range electrostatics. PET-MAD's energies favour large dipoles more than r²SCAN's do, so it probably exaggerates differences between layers. The slab's free faces can set its gap. The melt's height is fixed by an assumed volume for each oxide, which the added thickness mostly repeats.", "note": "This is one small glass. Its step scatters from glass to glass by 0.6 to 1.2 V, depending on the layer, so only the mean of many is a prediction. A state's shares are as the DFT code divides it among the atoms, and another division would give other shares.", "zero_of_the_shifts": "The blank only adds HfO₂ to HfO₂, which should shift nothing, yet its vacuum step lies 0.26 ± 0.05 V from that of the stack with no layer, for an unknown cause. So the zero of these shifts is unsure by about that much, and those from the blank were mostly more negative than the measured ones.", "threshold_shift_of_all_cells_V": {"mean": -0.976, "standard_error": 0.083, "cells": 127, "mean_from_the_stack_with_no_layer": -0.716}, "r2SCAN": {"vacuum_step_hafnia_less_silica_eV": -1.342, "slab_gap_eV": 4.228, "highest_filled_state_shares": {"Si": 0.02, "O": 0.95, "Hf": 0.02, "La": 0.0, "Sr": 0.0}, "lowest_empty_state_shares": {"Si": 0.02, "O": 0.56, "Hf": 0.2, "La": 0.16, "Sr": 0.06}, "threshold_shift_V": -0.575, "largest_force_left_eV_per_angstrom": 0.073, "dopants": {"La": {"effective_coordination_number": 5.11, "oxygen_bond_angstrom": 2.369, "share_of_its_oxygens_on_Si": 0.45, "share_of_its_oxygens_on_Hf": 0.6}, "Sr": {"effective_coordination_number": 4.98, "oxygen_bond_angstrom": 2.487, "share_of_its_oxygens_on_Si": 0.61, "share_of_its_oxygens_on_Hf": 0.39}}, "Si_O_Si_bridges": 43, "oxygens_on_one_Si": 11, "O_O_bonds": 0}, "structure_from_the_learned_potentials": {"cell_angstrom": [10.5, 10.5, 29.0], "elements": "Si Si O O Si O Si O O O O O Si O O O Si O O O O Si O O Si O O O O O Si O O O O O O Si O O Si O O O Si O O O O O O Si O Si O O O Si O Si Si O Si Si Si Si Si O Si O Si O O O O Hf O Hf O O Hf O O Hf Hf Hf O Hf Hf O Hf O O O O O O O O Hf Hf O O O Hf Hf O Hf O O O O O Hf O O Hf Hf O O O Hf O O O O O Hf O O O Hf Hf O O O O Hf Hf Hf O O O O La Sr Sr O Sr Sr O La O O O O La O O O La O", "tags": "111011001010100101001111001110011000111011100111001000000111101000000110222122221111121121111222212122212212221121122211112111211122212211212121111111111111111111", "positions_angstrom": [[9.033, 7.208, 14.252], [8.172, 4.22, 9.52], [9.615, 7.712, 9.773], [8.092, 8.083, 7.572], [0.219, 2.804, 9.056], [10.489, 7.894, 14.148], [3.524, 4.917, 7.597], [3.116, 3.634, 6.653], [1.464, 9.251, 9.481], [4.098, 6.416, 5.105], [3.806, 2.76, 11.123], [0.769, 2.7, 5.676], [0.368, 8.537, 10.484], [2.774, 8.664, 6.075], [2.64, 6.227, 7.238], [7.48, 2.691, 9.46], [5.498, 5.743, 5.737], [9.761, 4.052, 9.782], [1.29, 6.825, 5.149], [4.812, 10.078, 5.669], [3.822, 8.271, 10.202], [2.854, 3.946, 10.487], [5.21, 8.495, 13.293], [3.4, 0.293, 10.626], [6.309, 0.128, 5.863], [5.06, 5.32, 7.244], [1.853, 7.525, 16.038], [1.369, 3.416, 10.285], [3.501, 4.56, 9.158], [6.863, 2.955, 7.307], [2.055, 2.389, 6.632], [5.181, 1.629, 9.128], [1.109, 7.454, 11.411], [10.346, 6.828, 7.491], [1.585, 2.335, 8.19], [8.13, 5.674, 8.585], [10.242, 9.8, 11.334], [7.057, 0.563, 12.401], [5.699, 1.258, 11.733], [6.619, 6.899, 5.681], [9.895, 0.917, 11.291], [10.155, 1.445, 9.782], [6.695, 6.928, 11.8], [3.594, 10.123, 8.104], [2.75, 7.057, 5.844], [7.709, 4.697, 11.029], [2.83, 4.997, 11.704], [7.107, 9.552, 11.727], [6.418, 1.572, 5.104], [9.166, 7.465, 5.25], [8.386, 1.253, 11.772], [3.431, 10.082, 6.498], [10.021, 4.987, 5.739], [7.791, 7.989, 5.964], [2.642, 0.963, 6.134], [6.151, 4.342, 5.13], [6.517, 0.387, 7.448], [1.293, 8.585, 14.907], [7.733, 8.154, 13.918], [3.084, 9.503, 9.534], [4.588, 1.427, 10.593], [9.66, 3.036, 7.659], [7.399, 5.561, 12.339], [9.029, 7.041, 8.411], [10.364, 6.546, 5.88], [6.956, 3.012, 5.673], [6.589, 1.735, 8.334], [8.534, 3.008, 5.277], [9.867, 3.431, 6.084], [0.4, 1.607, 12.357], [6.655, 8.319, 12.644], [7.341, 9.453, 5.411], [5.938, 7.389, 23.89], [8.33, 9.138, 21.882], [3.13, 0.388, 23.837], [3.422, 2.271, 16.474], [5.609, 2.138, 22.079], [9.747, 0.384, 22.368], [5.937, 0.389, 23.89], [3.08, 9.139, 21.88], [3.33, 6.04, 16.291], [9.443, 0.418, 20.177], [6.981, 3.9, 20.081], [8.115, 2.109, 19.74], [5.496, 3.913, 18.715], [7.081, 9.138, 23.467], [1.677, 2.387, 17.649], [5.42, 0.422, 18.533], [4.496, 7.388, 22.363], [6.941, 7.448, 19.874], [2.842, 9.098, 19.839], [1.726, 7.477, 19.43], [9.294, 9.125, 18.058], [5.609, 5.638, 22.078], [3.08, 2.139, 21.881], [0.688, 0.385, 23.893], [3.08, 5.641, 21.881], [1.61, 5.301, 17.759], [8.378, 3.889, 23.842], [8.101, 5.677, 19.781], [1.833, 5.635, 23.468], [5.937, 3.889, 23.892], [0.358, 9.137, 22.08], [5.025, 7.134, 16.426], [7.082, 5.637, 23.468], [1.833, 2.136, 23.468], [6.875, 0.569, 13.96], [7.082, 2.137, 23.468], [0.688, 3.886, 23.896], [3.128, 3.888, 23.836], [3.405, 5.772, 14.391], [4.458, 4.002, 16.372], [8.33, 2.139, 21.884], [5.43, 7.475, 18.504], [2.372, 8.886, 13.741], [3.13, 7.388, 23.839], [9.745, 7.386, 22.368], [4.496, 3.889, 22.364], [4.197, 0.417, 20.247], [9.533, 3.848, 20.246], [6.597, 2.211, 18.223], [2.73, 5.679, 19.751], [0.358, 5.636, 22.081], [4.628, 0.716, 16.569], [4.191, 7.373, 20.252], [9.428, 7.329, 20.172], [0.357, 2.136, 22.083], [2.718, 2.068, 19.836], [4.202, 3.988, 20.274], [1.746, 0.296, 19.47], [0.689, 7.386, 23.893], [1.834, 9.135, 23.467], [9.745, 3.886, 22.369], [4.102, 5.712, 18.332], [8.379, 7.388, 23.843], [8.379, 0.387, 23.841], [4.127, 2.256, 18.484], [8.147, 9.168, 19.704], [4.497, 0.39, 22.365], [0.223, 3.85, 18.52], [5.608, 9.139, 22.077], [6.555, 9.222, 18.006], [8.33, 5.64, 21.883], [6.948, 0.374, 19.924], [3.41, 7.286, 12.257], [4.365, 3.806, 13.432], [5.882, 9.487, 15.439], [0.892, 9.987, 15.601], [0.274, 5.173, 11.671], [6.801, 5.409, 15.808], [4.072, 9.124, 18.325], [0.141, 0.421, 17.722], [8.87, 6.616, 15.718], [6.617, 5.598, 18.205], [1.665, 3.843, 19.964], [8.87, 6.024, 13.058], [2.181, 0.624, 13.082], [6.529, 4.84, 13.451], [9.428, 2.324, 18.12], [9.341, 5.297, 18.175], [10.472, 7.187, 17.664], [2.936, 2.145, 14.548]]}, "structure_after_r2SCAN": {"cell_angstrom": [10.5, 10.5, 29.0], "elements": "Si Si O O Si O Si O O O O O Si O O O Si O O O O Si O O Si O O O O O Si O O O O O O Si O O Si O O O Si O O O O O O Si O Si O O O Si O Si Si O Si Si Si Si Si O Si O Si O O O O Hf O Hf O O Hf O O Hf Hf Hf O Hf Hf O Hf O O O O O O O O Hf Hf O O O Hf Hf O Hf O O O O O Hf O O Hf Hf O O O Hf O O O O O Hf O O O Hf Hf O O O O Hf Hf Hf O O O O La Sr Sr O Sr Sr O La O O O O La O O O La O", "tags": "111011001010100101001111001110011000111011100111001000000111101000000110222122221111121121111222212122212212221121122211112111211122212211212121111111111111111111", "positions_angstrom": [[8.884, 7.181, 14.173], [8.148, 4.212, 9.51], [9.576, 7.756, 9.764], [8.092, 8.083, 7.572], [0.203, 2.799, 9.048], [10.32, 7.898, 14.069], [3.524, 4.917, 7.597], [3.116, 3.634, 6.653], [1.431, 9.246, 9.454], [4.098, 6.416, 5.105], [3.766, 2.738, 11.098], [0.769, 2.7, 5.676], [0.343, 8.547, 10.473], [2.774, 8.664, 6.075], [2.64, 6.227, 7.238], [7.486, 2.667, 9.448], [5.498, 5.743, 5.737], [9.728, 4.034, 9.805], [1.29, 6.825, 5.149], [4.812, 10.078, 5.669], [3.78, 8.244, 10.164], [2.83, 3.929, 10.464], [5.075, 8.511, 13.248], [3.359, 0.271, 10.604], [6.309, 0.128, 5.863], [5.06, 5.32, 7.244], [1.614, 7.494, 15.987], [1.342, 3.416, 10.264], [3.499, 4.556, 9.154], [6.863, 2.955, 7.307], [2.055, 2.389, 6.632], [5.182, 1.624, 9.138], [1.055, 7.441, 11.392], [10.346, 6.828, 7.491], [1.585, 2.335, 8.19], [8.13, 5.674, 8.585], [10.269, 9.828, 11.348], [6.984, 0.504, 12.372], [5.619, 1.224, 11.756], [6.619, 6.899, 5.681], [9.82, 0.929, 11.256], [10.132, 1.428, 9.753], [6.523, 6.887, 11.778], [3.594, 10.123, 8.104], [2.75, 7.057, 5.844], [7.6, 4.678, 10.988], [2.793, 4.97, 11.685], [6.991, 9.504, 11.672], [6.418, 1.572, 5.104], [9.166, 7.465, 5.25], [8.288, 1.177, 11.69], [3.431, 10.082, 6.498], [10.021, 4.987, 5.739], [7.791, 7.989, 5.964], [2.642, 0.963, 6.134], [6.151, 4.342, 5.13], [6.517, 0.387, 7.448], [1.116, 8.574, 14.852], [7.577, 8.118, 13.872], [3.055, 9.487, 9.513], [4.548, 1.403, 10.584], [9.66, 3.036, 7.659], [7.274, 5.534, 12.295], [9.029, 7.041, 8.411], [10.364, 6.546, 5.88], [6.956, 3.012, 5.673], [6.589, 1.735, 8.334], [8.534, 3.008, 5.277], [9.867, 3.431, 6.084], [0.248, 1.689, 12.342], [6.513, 8.292, 12.599], [7.341, 9.453, 5.411], [5.523, 7.371, 23.788], [7.915, 9.12, 21.781], [2.715, 0.37, 23.736], [3.122, 2.233, 16.39], [5.194, 2.121, 21.978], [9.332, 0.367, 22.267], [5.522, 0.371, 23.789], [2.666, 9.122, 21.779], [3.083, 6.02, 16.199], [9.051, 0.406, 20.069], [6.591, 3.879, 20.008], [7.743, 2.09, 19.641], [5.13, 3.89, 18.638], [6.667, 9.12, 23.366], [1.336, 2.38, 17.532], [5.058, 0.393, 18.466], [4.081, 7.371, 22.262], [6.572, 7.43, 19.797], [2.473, 9.074, 19.735], [1.367, 7.447, 19.355], [8.961, 9.118, 17.942], [5.194, 5.62, 21.976], [2.665, 2.122, 21.78], [0.273, 0.367, 23.792], [2.665, 5.624, 21.78], [1.268, 5.267, 17.702], [7.963, 3.872, 23.741], [7.738, 5.653, 19.684], [1.419, 5.618, 23.367], [5.522, 3.872, 23.79], [-0.056, 9.119, 21.979], [4.776, 7.098, 16.344], [6.668, 5.62, 23.367], [1.418, 2.118, 23.367], [6.849, 0.498, 13.936], [6.668, 2.12, 23.367], [0.273, 3.869, 23.795], [2.714, 3.87, 23.735], [3.205, 5.747, 14.309], [4.157, 3.959, 16.313], [7.915, 2.122, 21.782], [5.082, 7.454, 18.436], [2.232, 8.864, 13.722], [2.715, 7.371, 23.738], [9.331, 7.368, 22.267], [4.082, 3.872, 22.263], [3.795, 0.387, 20.155], [9.137, 3.839, 20.14], [6.243, 2.194, 18.144], [2.36, 5.636, 19.649], [-0.057, 5.618, 21.98], [4.361, 0.704, 16.47], [3.817, 7.357, 20.156], [9.05, 7.316, 20.059], [-0.058, 2.119, 21.982], [2.326, 2.03, 19.726], [3.801, 3.967, 20.165], [1.368, 0.257, 19.314], [0.275, 7.368, 23.792], [1.42, 9.117, 23.366], [9.331, 3.868, 22.268], [3.764, 5.701, 18.247], [7.964, 7.371, 23.741], [7.964, 0.369, 23.739], [3.772, 2.21, 18.404], [7.788, 9.152, 19.588], [4.082, 0.372, 22.264], [-0.143, 3.835, 18.426], [5.193, 9.121, 21.976], [6.229, 9.2, 17.943], [7.915, 5.622, 21.782], [6.56, 0.355, 19.849], [3.325, 7.262, 12.212], [4.24, 3.775, 13.43], [5.712, 9.479, 15.404], [0.69, 9.977, 15.528], [0.24, 5.142, 11.704], [6.655, 5.358, 15.8], [3.731, 9.104, 18.229], [-0.233, 0.433, 17.544], [8.712, 6.554, 15.622], [6.27, 5.572, 18.141], [1.27, 3.799, 19.885], [8.75, 6.02, 12.967], [2.005, 0.585, 12.992], [6.423, 4.808, 13.426], [9.06, 2.322, 18.014], [8.985, 5.288, 18.07], [10.176, 7.175, 17.6], [2.74, 2.126, 14.445]]}, "run_times": ["melt and quench of 2 cells with the learned potential PET-MAD, 64 runs (162 atoms): 2,197 to 5,242 s each on 4 vCPUs (AMD EPYC, Intel Xeon).", "r²SCAN relaxation, 128 runs (162 atoms): 117 to 1,333 s each on 16 vCPUs (AMD EPYC, Intel Xeon).", "HSE06 single point, 4 runs (162 atoms): 443 to 691 s each on 16 vCPUs (AMD EPYC)."]}